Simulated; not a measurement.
{"material": "amorphous Hf₀.₅In₀.₅O₁.₅N₀.₁₇ on 4H-SiC", "family": "amorphous insulators on GaN and silicon carbide", "design": {"channel": "4H-SiC", "host": "Hf", "guest": "In", "share": 0.5, "nitrogen": 0.1}, "what": "one periodic stack of amorphous Hf₀.₅In₀.₅O₁.₅N₀.₁₇ and 4H-SiC(0001), with two interfaces", "formula": "Hf19In19C120H24N7O68Si120", "method": "Quenched from the melt with the learned potential PET-MAD, and partly relaxed in r²SCAN with the channel's inner planes held. The barriers use this stack's line-up, HSE06 edges for the channel, and dielectric-dependent PBE0 edges for the vibrating glass. The channel is two mirrored halves, whose backs are capped with hydrogen and face each other across a gap.", "check_against_measurements": {"summary": "Barriers for holes were compared with 18 photoemission values from three groups, mostly of simple oxides on GaN. A change of insulator within one group's values was 0.63 eV off, against 1.03 eV for predicting no change, but among the metal oxides alone it was hardly better than predicting no change. Barriers for electrons failed the same check (1.6 eV off, no better than no change), and oxynitrides, the interface's own dipole and the other properties are unchecked.", "properties": {"barrier for holes": {"bar": "missed, with an error in a change of 0.63 eV, where 0.5 was allowed and predicting no change gives 1.03", "least_change_taken_as_resolved": "0.65 eV"}}, "failed": {"barrier for electrons": "an error in a change of 1.63 eV, against a bar of 0.50 and 1.60 for predicting no change"}}, "known_limit": "Against 12 measured cases on GaN and SiC, ten of this method's conduction edges were within about 0.8 eV, as often high as low. MgO's was about 3 eV too low, and that of an oxide of Al and Ti 1.5 eV too high. So a change in the barrier for electrons between insulators was no better than predicting none.", "caveats": ["By our own rule, a cell is partly crystallised if its cations' strongest Bragg peak is over half a perfect crystal's. Glassy ones have 0.15 to 0.4 of it, and some lie between.", "The hybrid's gaps of these glasses can miss those of real films by about 2 eV either way. Silica's is 9.9 eV against a measured 8.9 (Afanas'ev and Stesmans, 2000), and MgO's barriers on GaN are 2.3 eV for holes and 0.1 for electrons, against a measured 1.2 and 2.8 (Supardan and colleagues, 2019)."], "against_photoemission": "This very pair wasn't compared. In the check's Al₂Hf₂O₇ on 4H-SiC, the insulator's conduction edge over the channel's valence edge is 0.24 eV below one group's measured value, and the barrier for holes is 1.01 eV above one group's measured value. In the check's HfO₂ on 4H-SiC, the insulator's conduction edge over the channel's valence edge is 0.23 eV above one group's measured value, and the barrier for holes is 0.57 eV above one group's measured value. Nitrogen moves the valence edge, and this design may miss by another amount.", "quench_ps": 13.8, "partly_crystallised": false, "strongest_bragg_peak_of_the_cations": 0.294, "barriers_ev": {"electrons": -1.415, "holes": 1.884}, "r2scan_gap_at_one_k_point_ev": 0.679, "largest_force_left_ev_angstrom": 0.254, "structure_from_learned_potential": {"lattice_angstrom": [[9.228, 5.328, 0.0], [-9.228, 5.328, 0.0], [0.0, 0.0, 44.6]], "sites_fractional": [["Si", 0.9993, 0.5, 0.6168], ["Si", 0.1647, 0.8335, 0.6145], ["Si", 0.9956, 0.9984, 0.615], ["Si", 0.1645, 0.3331, 0.6148], ["Si", 0.331, 0.6664, 0.6139], ["Si", 0.3312, 0.1633, 0.615], ["Si", 0.4964, 0.5011, 0.6147], ["Si", 0.6646, 0.8339, 0.6145], ["Si", 0.4981, 0.9983, 0.6137], ["Si", 0.6655, 0.3328, 0.6134], ["Si", 0.8338, 0.6683, 0.616], ["Si", 0.8298, 0.1643, 0.6141], ["C", 0.1633, 0.6658, 0.601], ["C", 0.3318, 0.9988, 0.6003], ["C", 0.165, 0.1655, 0.6013], ["C", 0.3302, 0.4991, 0.5999], ["C", 0.4991, 0.8328, 0.6], ["C", 0.497, 0.3329, 0.6011], ["C", 0.6666, 0.6671, 0.6013], ["C", 0.8307, 0.9989, 0.6], ["C", 0.6644, 0.1655, 0.5998], ["C", 0.8341, 0.5018, 0.6015], ["C", 0.9986, 0.8331, 0.6006], ["C", 0.9976, 0.3336, 0.6015], ["Si", 0.1655, 0.6661, 0.5584], ["Si", 0.3329, 0.9998, 0.558], ["Si", 0.1664, 0.1664, 0.5585], ["Si", 0.3327, 0.4997, 0.558], ["Si", 0.5001, 0.8332, 0.5579], ["Si", 0.499, 0.3332, 0.5583], ["Si", 0.6669, 0.6669, 0.5584], ["Si", 0.8328, 0.9996, 0.558], ["Si", 0.6663, 0.1663, 0.5578], ["Si", 0.8341, 0.5009, 0.5586], ["Si", 0.9995, 0.8331, 0.5583], ["Si", 0.9997, 0.3339, 0.5585], ["C", 0.1667, 0.5, 0.544], ["C", 0.3333, 0.8333, 0.544], ["C", 0.1667, 1.0, 0.544], ["C", 0.3333, 0.3333, 0.544], ["C", 0.5, 0.6667, 0.544], ["C", 0.5, 0.1667, 0.544], ["C", 0.6667, 0.5, 0.544], ["C", 0.8333, 0.8333, 0.544], ["C", 0.6667, 1.0, 0.544], ["C", 0.8333, 0.3333, 0.544], ["C", 0.0, 0.6667, 0.544], ["C", 0.0, 0.1667, 0.544], ["Si", 0.1667, 0.5, 0.5015], ["Si", 0.3333, 0.8333, 0.5015], ["Si", 0.1667, 1.0, 0.5015], ["Si", 0.3333, 0.3333, 0.5015], ["Si", 0.5, 0.6667, 0.5015], ["Si", 0.5, 0.1667, 0.5015], ["Si", 0.6667, 0.5, 0.5015], ["Si", 0.8333, 0.8333, 0.5015], ["Si", 0.6667, 1.0, 0.5015], ["Si", 0.8333, 0.3333, 0.5015], ["Si", 0.0, 0.6667, 0.5015], ["Si", 0.0, 0.1667, 0.5015], ["C", 0.1667, 0.6667, 0.4874], ["C", 0.3333, 0.0, 0.4874], ["C", 0.1667, 0.1667, 0.4874], ["C", 0.3333, 0.5, 0.4874], ["C", 0.5, 0.8333, 0.4874], ["C", 0.5, 0.3333, 0.4874], ["C", 0.6667, 0.6667, 0.4874], ["C", 0.8333, 0.0, 0.4874], ["C", 0.6667, 0.1667, 0.4874], ["C", 0.8333, 0.5, 0.4874], ["C", 0.0, 0.8333, 0.4874], ["C", 0.0, 0.3333, 0.4874], ["Si", 0.1667, 0.6667, 0.4451], ["Si", 0.3333, 0.0, 0.4451], ["Si", 0.1667, 0.1667, 0.4451], ["Si", 0.3333, 0.5, 0.4451], ["Si", 0.5, 0.8333, 0.4451], ["Si", 0.5, 0.3333, 0.4451], ["Si", 0.6667, 0.6667, 0.4451], ["Si", 0.8333, 0.0, 0.4451], ["Si", 0.6667, 0.1667, 0.4451], ["Si", 0.8333, 0.5, 0.4451], ["Si", 0.0, 0.8333, 0.4451], ["Si", 0.0, 0.3333, 0.4451], ["C", 1.0, 0.5, 0.4311], ["C", 0.1667, 0.8333, 0.4311], ["C", 0.0, 0.0, 0.4311], ["C", 0.1667, 0.3333, 0.4311], ["C", 0.3333, 0.6667, 0.4311], ["C", 0.3333, 0.1667, 0.4311], ["C", 0.5, 0.5, 0.4311], ["C", 0.6667, 0.8333, 0.4311], ["C", 0.5, 1.0, 0.4311], ["C", 0.6667, 0.3333, 0.4311], ["C", 0.8333, 0.6667, 0.4311], ["C", 0.8333, 0.1667, 0.4311], ["Si", 1.0, 0.5, 0.3886], ["Si", 0.1667, 0.8333, 0.3886], ["Si", 0.0, 0.0, 0.3886], ["Si", 0.1667, 0.3333, 0.3886], ["Si", 0.3333, 0.6667, 0.3886], ["Si", 0.3333, 0.1667, 0.3886], ["Si", 0.5, 0.5, 0.3886], ["Si", 0.6667, 0.8333, 0.3886], ["Si", 0.5, 1.0, 0.3886], ["Si", 0.6667, 0.3333, 0.3886], ["Si", 0.8333, 0.6667, 0.3886], ["Si", 0.8333, 0.1667, 0.3886], ["C", 0.1667, 0.6667, 0.3745], ["C", 0.3333, 0.0, 0.3745], ["C", 0.1667, 0.1667, 0.3745], ["C", 0.3333, 0.5, 0.3745], ["C", 0.5, 0.8333, 0.3745], ["C", 0.5, 0.3333, 0.3745], ["C", 0.6667, 0.6667, 0.3745], ["C", 0.8333, 0.0, 0.3745], ["C", 0.6667, 0.1667, 0.3745], ["C", 0.8333, 0.5, 0.3745], ["C", 0.0, 0.8333, 0.3745], ["C", 0.0, 0.3333, 0.3745], ["H", 0.1667, 0.6667, 0.3505], ["H", 0.3333, 0.0, 0.3505], ["H", 0.1667, 0.1667, 0.3505], ["H", 0.3333, 0.5, 0.3505], ["H", 0.5, 0.8333, 0.3505], ["H", 0.5, 0.3333, 0.3505], ["H", 0.6667, 0.6667, 0.3505], ["H", 0.8333, 0.0, 0.3505], ["H", 0.6667, 0.1667, 0.3505], ["H", 0.8333, 0.5, 0.3505], ["H", 0.0, 0.8333, 0.3505], ["H", 0.0, 0.3333, 0.3505], ["Si", 0.0014, 0.5012, 0.0002], ["Si", 0.1668, 0.8329, 0.9979], ["Si", 0.0067, 0.0042, 0.0011], ["Si", 0.1693, 0.3359, 0.9968], ["Si", 0.336, 0.6718, 0.9988], ["Si", 0.3361, 0.168, 0.9983], ["Si", 0.5009, 0.5113, 0.9981], ["Si", 0.6755, 0.8412, 0.0006], ["Si", 0.5024, 0.0024, 0.9989], ["Si", 0.6671, 0.3375, 0.9996], ["Si", 0.8392, 0.6732, 0.9974], ["Si", 0.8306, 0.1687, 0.0009], ["C", 0.1686, 0.669, 0.0134], ["C", 0.3339, 0.0003, 0.0126], ["C", 0.1726, 0.1715, 0.0133], ["C", 0.3335, 0.504, 0.013], ["C", 0.5048, 0.8373, 0.0134], ["C", 0.5, 0.3393, 0.0124], ["C", 0.672, 0.6716, 0.0132], ["C", 0.8389, 0.0049, 0.0147], ["C", 0.6643, 0.1698, 0.0145], ["C", 0.8346, 0.504, 0.0131], ["C", 0.003, 0.8349, 0.0138], ["C", 0.0022, 0.3351, 0.0134], ["Si", 0.1671, 0.6671, 0.056], ["Si", 0.3331, 0.9999, 0.0556], ["Si", 0.1683, 0.168, 0.0559], ["Si", 0.3331, 0.5005, 0.0556], ["Si", 0.5008, 0.834, 0.0561], ["Si", 0.4995, 0.3344, 0.0556], ["Si", 0.6678, 0.6673, 0.0559], ["Si", 0.8343, 0.0006, 0.0567], ["Si", 0.6658, 0.1673, 0.0564], ["Si", 0.8334, 0.5008, 0.0559], ["Si", 0.0004, 0.833, 0.0561], ["Si", 0.0009, 0.3338, 0.0559], ["C", 0.1667, 0.5, 0.0704], ["C", 0.3333, 0.8333, 0.0704], ["C", 0.1667, 1.0, 0.0704], ["C", 0.3333, 0.3333, 0.0704], ["C", 0.5, 0.6667, 0.0704], ["C", 0.5, 0.1667, 0.0704], ["C", 0.6667, 0.5, 0.0704], ["C", 0.8333, 0.8333, 0.0704], ["C", 0.6667, 1.0, 0.0704], ["C", 0.8333, 0.3333, 0.0704], ["C", 0.0, 0.6667, 0.0704], ["C", 0.0, 0.1667, 0.0704], ["Si", 0.1667, 0.5, 0.1129], ["Si", 0.3333, 0.8333, 0.1129], ["Si", 0.1667, 1.0, 0.1129], ["Si", 0.3333, 0.3333, 0.1129], ["Si", 0.5, 0.6667, 0.1129], ["Si", 0.5, 0.1667, 0.1129], ["Si", 0.6667, 0.5, 0.1129], ["Si", 0.8333, 0.8333, 0.1129], ["Si", 0.6667, 1.0, 0.1129], ["Si", 0.8333, 0.3333, 0.1129], ["Si", 0.0, 0.6667, 0.1129], ["Si", 0.0, 0.1667, 0.1129], ["C", 0.1667, 0.6667, 0.127], ["C", 0.3333, 0.0, 0.127], ["C", 0.1667, 0.1667, 0.127], ["C", 0.3333, 0.5, 0.127], ["C", 0.5, 0.8333, 0.127], ["C", 0.5, 0.3333, 0.127], ["C", 0.6667, 0.6667, 0.127], ["C", 0.8333, 0.0, 0.127], ["C", 0.6667, 0.1667, 0.127], ["C", 0.8333, 0.5, 0.127], ["C", 0.0, 0.8333, 0.127], ["C", 0.0, 0.3333, 0.127], ["Si", 0.1667, 0.6667, 0.1694], ["Si", 0.3333, 0.0, 0.1694], ["Si", 0.1667, 0.1667, 0.1694], ["Si", 0.3333, 0.5, 0.1694], ["Si", 0.5, 0.8333, 0.1694], ["Si", 0.5, 0.3333, 0.1694], ["Si", 0.6667, 0.6667, 0.1694], ["Si", 0.8333, 0.0, 0.1694], ["Si", 0.6667, 0.1667, 0.1694], ["Si", 0.8333, 0.5, 0.1694], ["Si", 0.0, 0.8333, 0.1694], ["Si", 0.0, 0.3333, 0.1694], ["C", 1.0, 0.5, 0.1834], ["C", 0.1667, 0.8333, 0.1834], ["C", 0.0, 0.0, 0.1834], ["C", 0.1667, 0.3333, 0.1834], ["C", 0.3333, 0.6667, 0.1834], ["C", 0.3333, 0.1667, 0.1834], ["C", 0.5, 0.5, 0.1834], ["C", 0.6667, 0.8333, 0.1834], ["C", 0.5, 1.0, 0.1834], ["C", 0.6667, 0.3333, 0.1834], ["C", 0.8333, 0.6667, 0.1834], ["C", 0.8333, 0.1667, 0.1834], ["Si", 1.0, 0.5, 0.2258], ["Si", 0.1667, 0.8333, 0.2258], ["Si", 0.0, 0.0, 0.2258], ["Si", 0.1667, 0.3333, 0.2258], ["Si", 0.3333, 0.6667, 0.2258], ["Si", 0.3333, 0.1667, 0.2258], ["Si", 0.5, 0.5, 0.2258], ["Si", 0.6667, 0.8333, 0.2258], ["Si", 0.5, 1.0, 0.2258], ["Si", 0.6667, 0.3333, 0.2258], ["Si", 0.8333, 0.6667, 0.2258], ["Si", 0.8333, 0.1667, 0.2258], ["C", 0.1667, 0.6667, 0.24], ["C", 0.3333, 0.0, 0.24], ["C", 0.1667, 0.1667, 0.24], ["C", 0.3333, 0.5, 0.24], ["C", 0.5, 0.8333, 0.24], ["C", 0.5, 0.3333, 0.24], ["C", 0.6667, 0.6667, 0.24], ["C", 0.8333, 0.0, 0.24], ["C", 0.6667, 0.1667, 0.24], ["C", 0.8333, 0.5, 0.24], ["C", 0.0, 0.8333, 0.24], ["C", 0.0, 0.3333, 0.24], ["H", 0.1667, 0.6667, 0.2639], ["H", 0.3333, 0.0, 0.2639], ["H", 0.1667, 0.1667, 0.2639], ["H", 0.3333, 0.5, 0.2639], ["H", 0.5, 0.8333, 0.2639], ["H", 0.5, 0.3333, 0.2639], ["H", 0.6667, 0.6667, 0.2639], ["H", 0.8333, 0.0, 0.2639], ["H", 0.6667, 0.1667, 0.2639], ["H", 0.8333, 0.5, 0.2639], ["H", 0.0, 0.8333, 0.2639], ["H", 0.0, 0.3333, 0.2639], ["O", 0.7966, 0.9801, 0.7066], ["N", 0.0888, 0.4974, 0.7284], ["O", 0.391, 0.3767, 0.7589], ["O", 0.1113, 0.2136, 0.7076], ["O", 0.1518, 0.737, 0.8966], ["N", 0.9583, 0.0932, 0.9133], ["In", 0.3029, 0.2934, 0.6827], ["Hf", 0.8224, 0.3612, 0.8784], ["O", 0.5064, 0.8435, 0.7012], ["In", 0.013, 0.6723, 0.6847], ["O", 0.5332, 0.1128, 0.7006], ["N", 0.8519, 0.6841, 0.9576], ["Hf", 0.8658, 0.8827, 0.9332], ["O", 0.2168, 0.7986, 0.7068], ["N", 0.1672, 0.3351, 0.9586], ["N", 0.1143, 0.7104, 0.7832], ["O", 0.6352, 0.3213, 0.7509], ["Hf", 0.0108, 0.6509, 0.9346], ["O", 0.9888, 0.1162, 0.8278], ["In", 0.4812, 0.8722, 0.8011], ["O", 0.1686, 0.84, 0.6515], ["O", 0.0148, 0.1792, 0.7591], ["O", 0.4059, 0.6918, 0.7603], ["Hf", 0.5151, 0.7566, 0.9341], ["In", 0.8325, 0.6763, 0.8671], ["Hf", 0.7563, 0.7887, 0.8032], ["O", 0.0044, 0.4379, 0.9062], ["In", 0.8727, 0.3956, 0.7443], ["O", 0.6611, 0.8345, 0.6522], ["O", 0.8283, 0.5388, 0.9022], ["Hf", 0.5625, 0.0406, 0.8684], ["O", 0.0141, 0.0001, 0.9644], ["O", 0.8272, 0.5243, 0.7108], ["O", 0.9848, 0.8582, 0.7088], ["O", 0.2189, 0.4338, 0.7944], ["O", 0.2067, 0.0543, 0.7705], ["N", 0.6932, 0.9313, 0.7821], ["O", 0.6938, 0.2065, 0.9086], ["O", 0.6495, 0.6047, 0.7797], ["In", 0.1932, 0.1895, 0.9326], ["In", 0.0353, 0.353, 0.6866], ["Hf", 0.2463, 0.7267, 0.7474], ["O", 0.8096, 0.2515, 0.7037], ["O", 0.6568, 0.3377, 0.9624], ["O", 0.8189, 0.1541, 0.6505], ["In", 0.5977, 0.5047, 0.7382], ["O", 0.843, 0.6807, 0.6534], ["Hf", 0.1988, 0.9452, 0.8821], ["O", 0.4739, 0.3308, 0.8178], ["O", 0.5035, 0.0066, 0.9619], ["O", 0.5068, 0.5434, 0.9617], ["O", 0.5959, 0.2624, 0.862], ["O", 0.8523, 0.3298, 0.7903], ["Hf", 0.3287, 0.9843, 0.6823], ["In", 0.2015, 0.3894, 0.7469], ["O", 0.3287, 0.1489, 0.6523], ["In", 0.6565, 0.5218, 0.9351], ["Hf", 0.535, 0.7023, 0.8653], ["O", 0.7859, 0.169, 0.8576], ["Hf", 0.6704, 0.0408, 0.6831], ["O", 0.4875, 0.5099, 0.651], ["O", 0.9818, 0.8477, 0.8979], ["O", 0.9337, 0.8875, 0.7732], ["O", 0.2465, 0.1587, 0.8861], ["O", 0.6923, 0.8537, 0.963], ["O", 0.4954, 0.9952, 0.6506], ["Hf", 0.4642, 0.6518, 0.6797], ["O", 0.3244, 0.4911, 0.7036], ["In", 0.6494, 0.297, 0.8143], ["O", 0.3422, 0.1596, 0.9606], ["In", 0.1457, 0.3234, 0.8363], ["O", 0.0025, 0.5019, 0.6546], ["O", 0.5006, 0.3374, 0.9126], ["O", 0.3894, 0.6177, 0.9015], ["O", 0.6111, 0.5531, 0.8635], ["O", 0.916, 0.7619, 0.8244], ["Hf", 0.4305, 0.4833, 0.8023], ["O", 0.6457, 0.6877, 0.7098], ["O", 0.4044, 0.0278, 0.8976], ["O", 0.6742, 0.7203, 0.9118], ["O", 0.1517, 0.8128, 0.9612], ["O", 0.3947, 0.9388, 0.7617], ["In", 0.9694, 0.2818, 0.9383], ["O", 0.8058, 0.1586, 0.9654], ["Hf", 0.6678, 0.3339, 0.6924], ["In", 0.8668, 0.1356, 0.7923], ["O", 0.8247, 0.4798, 0.8391], ["O", 0.5359, 0.691, 0.8175], ["O", 0.3508, 0.6928, 0.9624], ["O", 0.6693, 0.3317, 0.6496], ["O", 0.5088, 0.3688, 0.7007], ["In", 0.6187, 0.8362, 0.74], ["O", 0.2714, 0.0893, 0.7129], ["O", 0.3359, 0.6702, 0.65], ["O", 0.0554, 0.4558, 0.8493], ["O", 0.5551, 0.0749, 0.8208], ["N", 0.3516, 0.4556, 0.8504], ["In", 0.1999, 0.5784, 0.8837], ["O", 0.4389, 0.8267, 0.8487], ["O", 0.5869, 0.8965, 0.8969], ["O", 0.9756, 0.985, 0.6511], ["O", 0.7509, 0.8442, 0.8506], ["Hf", 0.4514, 0.3396, 0.8684], ["In", 0.8826, 0.0467, 0.8704], ["Hf", 0.8366, 0.844, 0.6811], ["O", 0.2061, 0.9432, 0.839], ["Hf", 0.0638, 0.0377, 0.7378], ["O", 0.9971, 0.5003, 0.963], ["In", 0.0075, 0.5381, 0.8118], ["Hf", 0.5243, 0.1664, 0.9346], ["O", 0.1628, 0.3312, 0.6515], ["In", 0.4159, 0.1462, 0.7516], ["Hf", 0.0986, 0.8831, 0.7996]]}, "structure_after_r2scan": {"lattice_angstrom": [[9.228, 5.328, 0.0], [-9.228, 5.328, 0.0], [0.0, 0.0, 44.6]], "sites_fractional": [["Si", 0.9983, 0.4983, 0.6169], ["Si", 0.1638, 0.8314, 0.6145], ["Si", 0.9955, 0.997, 0.6152], ["Si", 0.1644, 0.3314, 0.6149], ["Si", 0.3304, 0.6647, 0.6142], ["Si", 0.331, 0.1616, 0.615], ["Si", 0.4961, 0.4986, 0.6149], ["Si", 0.6641, 0.8326, 0.6145], ["Si", 0.4978, 0.9968, 0.6139], ["Si", 0.6648, 0.3316, 0.6128], ["Si", 0.8332, 0.6663, 0.616], ["Si", 0.8296, 0.1631, 0.6147], ["C", 0.1629, 0.6642, 0.6012], ["C", 0.3314, 0.9971, 0.6005], ["C", 0.1648, 0.1641, 0.6015], ["C", 0.3302, 0.4978, 0.6002], ["C", 0.4984, 0.8314, 0.6002], ["C", 0.4964, 0.3313, 0.6009], ["C", 0.6659, 0.6656, 0.6017], ["C", 0.8306, 0.9981, 0.6004], ["C", 0.6643, 0.1641, 0.6001], ["C", 0.8336, 0.5004, 0.6014], ["C", 0.998, 0.8318, 0.6008], ["C", 0.9972, 0.332, 0.6018], ["Si", 0.1655, 0.6657, 0.5584], ["Si", 0.3329, 0.9994, 0.558], ["Si", 0.1664, 0.1661, 0.5585], ["Si", 0.3327, 0.4994, 0.5581], ["Si", 0.5, 0.833, 0.5579], ["Si", 0.4987, 0.3329, 0.5582], ["Si", 0.6668, 0.6666, 0.5585], ["Si", 0.8327, 0.9995, 0.5581], ["Si", 0.6663, 0.1658, 0.5579], ["Si", 0.8342, 0.5008, 0.5584], ["Si", 0.9994, 0.8329, 0.5583], ["Si", 0.9995, 0.3335, 0.5586], ["C", 0.1667, 0.5, 0.544], ["C", 0.3333, 0.8333, 0.544], ["C", 0.1667, 1.0, 0.544], ["C", 0.3333, 0.3333, 0.544], ["C", 0.5, 0.6667, 0.544], ["C", 0.5, 0.1667, 0.544], ["C", 0.6667, 0.5, 0.544], ["C", 0.8333, 0.8333, 0.544], ["C", 0.6667, 1.0, 0.544], ["C", 0.8333, 0.3333, 0.544], ["C", 0.0, 0.6667, 0.544], ["C", 0.0, 0.1667, 0.544], ["Si", 0.1667, 0.5, 0.5015], ["Si", 0.3333, 0.8333, 0.5015], ["Si", 0.1667, 1.0, 0.5015], ["Si", 0.3333, 0.3333, 0.5015], ["Si", 0.5, 0.6667, 0.5015], ["Si", 0.5, 0.1667, 0.5015], ["Si", 0.6667, 0.5, 0.5015], ["Si", 0.8333, 0.8333, 0.5015], ["Si", 0.6667, 1.0, 0.5015], ["Si", 0.8333, 0.3333, 0.5015], ["Si", 0.0, 0.6667, 0.5015], ["Si", 0.0, 0.1667, 0.5015], ["C", 0.1667, 0.6667, 0.4874], ["C", 0.3333, 0.0, 0.4874], ["C", 0.1667, 0.1667, 0.4874], ["C", 0.3333, 0.5, 0.4874], ["C", 0.5, 0.8333, 0.4874], ["C", 0.5, 0.3333, 0.4874], ["C", 0.6667, 0.6667, 0.4874], ["C", 0.8333, 0.0, 0.4874], ["C", 0.6667, 0.1667, 0.4874], ["C", 0.8333, 0.5, 0.4874], ["C", 0.0, 0.8333, 0.4874], ["C", 0.0, 0.3333, 0.4874], ["Si", 0.1667, 0.6667, 0.4451], ["Si", 0.3333, 0.0, 0.4451], ["Si", 0.1667, 0.1667, 0.4451], ["Si", 0.3333, 0.5, 0.4451], ["Si", 0.5, 0.8333, 0.4451], ["Si", 0.5, 0.3333, 0.4451], ["Si", 0.6667, 0.6667, 0.4451], ["Si", 0.8333, 0.0, 0.4451], ["Si", 0.6667, 0.1667, 0.4451], ["Si", 0.8333, 0.5, 0.4451], ["Si", 0.0, 0.8333, 0.4451], ["Si", 0.0, 0.3333, 0.4451], ["C", 1.0, 0.5, 0.4311], ["C", 0.1667, 0.8333, 0.4311], ["C", 0.0, 0.0, 0.4311], ["C", 0.1667, 0.3333, 0.4311], ["C", 0.3333, 0.6667, 0.4311], ["C", 0.3333, 0.1667, 0.4311], ["C", 0.5, 0.5, 0.4311], ["C", 0.6667, 0.8333, 0.4311], ["C", 0.5, 1.0, 0.4311], ["C", 0.6667, 0.3333, 0.4311], ["C", 0.8333, 0.6667, 0.4311], ["C", 0.8333, 0.1667, 0.4311], ["Si", 1.0, 0.5, 0.3886], ["Si", 0.1667, 0.8333, 0.3886], ["Si", 0.0, 0.0, 0.3886], ["Si", 0.1667, 0.3333, 0.3886], ["Si", 0.3333, 0.6667, 0.3886], ["Si", 0.3333, 0.1667, 0.3886], ["Si", 0.5, 0.5, 0.3886], ["Si", 0.6667, 0.8333, 0.3886], ["Si", 0.5, 1.0, 0.3886], ["Si", 0.6667, 0.3333, 0.3886], ["Si", 0.8333, 0.6667, 0.3886], ["Si", 0.8333, 0.1667, 0.3886], ["C", 0.1667, 0.6667, 0.3745], ["C", 0.3333, 0.0, 0.3745], ["C", 0.1667, 0.1667, 0.3745], ["C", 0.3333, 0.5, 0.3745], ["C", 0.5, 0.8333, 0.3745], ["C", 0.5, 0.3333, 0.3745], ["C", 0.6667, 0.6667, 0.3745], ["C", 0.8333, 0.0, 0.3745], ["C", 0.6667, 0.1667, 0.3745], ["C", 0.8333, 0.5, 0.3745], ["C", 0.0, 0.8333, 0.3745], ["C", 0.0, 0.3333, 0.3745], ["H", 0.1667, 0.6667, 0.3505], ["H", 0.3333, 0.0, 0.3505], ["H", 0.1667, 0.1667, 0.3505], ["H", 0.3333, 0.5, 0.3505], ["H", 0.5, 0.8333, 0.3505], ["H", 0.5, 0.3333, 0.3505], ["H", 0.6667, 0.6667, 0.3505], ["H", 0.8333, 0.0, 0.3505], ["H", 0.6667, 0.1667, 0.3505], ["H", 0.8333, 0.5, 0.3505], ["H", 0.0, 0.8333, 0.3505], ["H", 0.0, 0.3333, 0.3505], ["Si", 0.0008, 0.4994, 0.0003], ["Si", 0.1654, 0.8293, 0.9979], ["Si", 0.006, 0.0023, 0.0015], ["Si", 0.1687, 0.3345, 0.9974], ["Si", 0.3388, 0.6695, 0.9991], ["Si", 0.3361, 0.1656, 0.9987], ["Si", 0.4993, 0.5019, 0.9993], ["Si", 0.6736, 0.837, 0.0013], ["Si", 0.5027, 0.9995, 0.9988], ["Si", 0.6668, 0.3346, 0.0002], ["Si", 0.8372, 0.6702, 0.9975], ["Si", 0.8298, 0.1655, 0.001], ["C", 0.1694, 0.6667, 0.0132], ["C", 0.3339, 0.9973, 0.012], ["C", 0.1723, 0.1695, 0.0134], ["C", 0.3334, 0.5012, 0.0134], ["C", 0.505, 0.8363, 0.0138], ["C", 0.4998, 0.3338, 0.0135], ["C", 0.67, 0.6678, 0.0133], ["C", 0.8382, 0.0023, 0.0148], ["C", 0.6639, 0.1667, 0.0144], ["C", 0.8344, 0.502, 0.0131], ["C", 0.0025, 0.8329, 0.0137], ["C", 0.0008, 0.3329, 0.0134], ["Si", 0.1672, 0.6666, 0.0559], ["Si", 0.3332, 0.9992, 0.0556], ["Si", 0.1684, 0.1678, 0.056], ["Si", 0.3328, 0.5, 0.0558], ["Si", 0.5009, 0.834, 0.0563], ["Si", 0.4994, 0.3331, 0.056], ["Si", 0.6676, 0.6667, 0.056], ["Si", 0.8342, 0.0003, 0.0568], ["Si", 0.6654, 0.1664, 0.0565], ["Si", 0.8332, 0.5006, 0.0559], ["Si", 0.0002, 0.8324, 0.0561], ["Si", 0.0006, 0.3334, 0.056], ["C", 0.1667, 0.5, 0.0704], ["C", 0.3333, 0.8333, 0.0704], ["C", 0.1667, 1.0, 0.0704], ["C", 0.3333, 0.3333, 0.0704], ["C", 0.5, 0.6667, 0.0704], ["C", 0.5, 0.1667, 0.0704], ["C", 0.6667, 0.5, 0.0704], ["C", 0.8333, 0.8333, 0.0704], ["C", 0.6667, 1.0, 0.0704], ["C", 0.8333, 0.3333, 0.0704], ["C", 0.0, 0.6667, 0.0704], ["C", 0.0, 0.1667, 0.0704], ["Si", 0.1667, 0.5, 0.1129], ["Si", 0.3333, 0.8333, 0.1129], ["Si", 0.1667, 1.0, 0.1129], ["Si", 0.3333, 0.3333, 0.1129], ["Si", 0.5, 0.6667, 0.1129], ["Si", 0.5, 0.1667, 0.1129], ["Si", 0.6667, 0.5, 0.1129], ["Si", 0.8333, 0.8333, 0.1129], ["Si", 0.6667, 1.0, 0.1129], ["Si", 0.8333, 0.3333, 0.1129], ["Si", 0.0, 0.6667, 0.1129], ["Si", 0.0, 0.1667, 0.1129], ["C", 0.1667, 0.6667, 0.127], ["C", 0.3333, 0.0, 0.127], ["C", 0.1667, 0.1667, 0.127], ["C", 0.3333, 0.5, 0.127], ["C", 0.5, 0.8333, 0.127], ["C", 0.5, 0.3333, 0.127], ["C", 0.6667, 0.6667, 0.127], ["C", 0.8333, 0.0, 0.127], ["C", 0.6667, 0.1667, 0.127], ["C", 0.8333, 0.5, 0.127], ["C", 0.0, 0.8333, 0.127], ["C", 0.0, 0.3333, 0.127], ["Si", 0.1667, 0.6667, 0.1694], ["Si", 0.3333, 0.0, 0.1694], ["Si", 0.1667, 0.1667, 0.1694], ["Si", 0.3333, 0.5, 0.1694], ["Si", 0.5, 0.8333, 0.1694], ["Si", 0.5, 0.3333, 0.1694], ["Si", 0.6667, 0.6667, 0.1694], ["Si", 0.8333, 0.0, 0.1694], ["Si", 0.6667, 0.1667, 0.1694], ["Si", 0.8333, 0.5, 0.1694], ["Si", 0.0, 0.8333, 0.1694], ["Si", 0.0, 0.3333, 0.1694], ["C", 1.0, 0.5, 0.1834], ["C", 0.1667, 0.8333, 0.1834], ["C", 0.0, 0.0, 0.1834], ["C", 0.1667, 0.3333, 0.1834], ["C", 0.3333, 0.6667, 0.1834], ["C", 0.3333, 0.1667, 0.1834], ["C", 0.5, 0.5, 0.1834], ["C", 0.6667, 0.8333, 0.1834], ["C", 0.5, 1.0, 0.1834], ["C", 0.6667, 0.3333, 0.1834], ["C", 0.8333, 0.6667, 0.1834], ["C", 0.8333, 0.1667, 0.1834], ["Si", 1.0, 0.5, 0.2258], ["Si", 0.1667, 0.8333, 0.2258], ["Si", 0.0, 0.0, 0.2258], ["Si", 0.1667, 0.3333, 0.2258], ["Si", 0.3333, 0.6667, 0.2258], ["Si", 0.3333, 0.1667, 0.2258], ["Si", 0.5, 0.5, 0.2258], ["Si", 0.6667, 0.8333, 0.2258], ["Si", 0.5, 1.0, 0.2258], ["Si", 0.6667, 0.3333, 0.2258], ["Si", 0.8333, 0.6667, 0.2258], ["Si", 0.8333, 0.1667, 0.2258], ["C", 0.1667, 0.6667, 0.24], ["C", 0.3333, 0.0, 0.24], ["C", 0.1667, 0.1667, 0.24], ["C", 0.3333, 0.5, 0.24], ["C", 0.5, 0.8333, 0.24], ["C", 0.5, 0.3333, 0.24], ["C", 0.6667, 0.6667, 0.24], ["C", 0.8333, 0.0, 0.24], ["C", 0.6667, 0.1667, 0.24], ["C", 0.8333, 0.5, 0.24], ["C", 0.0, 0.8333, 0.24], ["C", 0.0, 0.3333, 0.24], ["H", 0.1667, 0.6667, 0.2639], ["H", 0.3333, 0.0, 0.2639], ["H", 0.1667, 0.1667, 0.2639], ["H", 0.3333, 0.5, 0.2639], ["H", 0.5, 0.8333, 0.2639], ["H", 0.5, 0.3333, 0.2639], ["H", 0.6667, 0.6667, 0.2639], ["H", 0.8333, 0.0, 0.2639], ["H", 0.6667, 0.1667, 0.2639], ["H", 0.8333, 0.5, 0.2639], ["H", 0.0, 0.8333, 0.2639], ["H", 0.0, 0.3333, 0.2639], ["O", 0.7955, 0.974, 0.707], ["N", 0.0865, 0.4908, 0.7276], ["O", 0.3895, 0.387, 0.758], ["O", 0.1107, 0.2076, 0.7079], ["O", 0.1488, 0.7278, 0.8962], ["N", 0.958, 0.0951, 0.9139], ["In", 0.3027, 0.2887, 0.6826], ["Hf", 0.8224, 0.3706, 0.8761], ["O", 0.5045, 0.8356, 0.7024], ["In", 0.0104, 0.6668, 0.6852], ["O", 0.5323, 0.107, 0.702], ["N", 0.848, 0.6818, 0.9575], ["Hf", 0.8673, 0.885, 0.9336], ["O", 0.2141, 0.7921, 0.7073], ["N", 0.1621, 0.3322, 0.9591], ["N", 0.1218, 0.7081, 0.7833], ["O", 0.624, 0.3165, 0.7587], ["Hf", 0.008, 0.6479, 0.9342], ["O", 0.9862, 0.1203, 0.8297], ["In", 0.4886, 0.887, 0.8005], ["O", 0.1661, 0.8354, 0.6517], ["O", 0.0227, 0.172, 0.7608], ["O", 0.4053, 0.6751, 0.7623], ["Hf", 0.5232, 0.8218, 0.9355], ["In", 0.8294, 0.6844, 0.8672], ["Hf", 0.7575, 0.7904, 0.8041], ["O", 0.9949, 0.4351, 0.9065], ["In", 0.8718, 0.3895, 0.7442], ["O", 0.6608, 0.8338, 0.6527], ["O", 0.8239, 0.5427, 0.9007], ["Hf", 0.558, 0.0569, 0.8656], ["O", 0.013, 0.0004, 0.9647], ["O", 0.8189, 0.5137, 0.7121], ["O", 0.9804, 0.8484, 0.7093], ["O", 0.2082, 0.4365, 0.796], ["O", 0.2155, 0.0444, 0.7698], ["N", 0.6957, 0.9326, 0.7828], ["O", 0.6904, 0.2165, 0.9064], ["O", 0.6465, 0.6176, 0.7768], ["In", 0.1952, 0.1924, 0.933], ["In", 0.029, 0.3434, 0.6854], ["Hf", 0.2472, 0.7138, 0.7473], ["O", 0.8055, 0.2448, 0.7046], ["O", 0.656, 0.3308, 0.9631], ["O", 0.8196, 0.1539, 0.6516], ["In", 0.5983, 0.4988, 0.7376], ["O", 0.8417, 0.6764, 0.6537], ["Hf", 0.1972, 0.9364, 0.8833], ["O", 0.456, 0.3584, 0.8202], ["O", 0.5066, 0.997, 0.9601], ["O", 0.4949, 0.5081, 0.9634], ["O", 0.5824, 0.2698, 0.8605], ["O", 0.8612, 0.3303, 0.7888], ["Hf", 0.3255, 0.9761, 0.6815], ["In", 0.1937, 0.3792, 0.7459], ["O", 0.3295, 0.1456, 0.6524], ["In", 0.6502, 0.5355, 0.934], ["Hf", 0.5427, 0.7224, 0.8684], ["O", 0.7781, 0.1776, 0.8539], ["Hf", 0.6681, 0.0313, 0.6835], ["O", 0.4878, 0.503, 0.6515], ["O", 0.984, 0.8452, 0.8999], ["O", 0.9387, 0.8878, 0.7738], ["O", 0.2477, 0.1515, 0.8879], ["O", 0.6876, 0.8498, 0.9637], ["O", 0.4956, 0.9929, 0.6512], ["Hf", 0.4637, 0.6464, 0.6795], ["O", 0.3274, 0.4862, 0.7036], ["In", 0.6288, 0.3107, 0.8119], ["O", 0.3423, 0.1556, 0.9608], ["In", 0.144, 0.3265, 0.838], ["O", 0.998, 0.4977, 0.6549], ["O", 0.4995, 0.3393, 0.9131], ["O", 0.4026, 0.6819, 0.9034], ["O", 0.6033, 0.5603, 0.8681], ["O", 0.9152, 0.7564, 0.8238], ["Hf", 0.4238, 0.5021, 0.7974], ["O", 0.6458, 0.6817, 0.709], ["O", 0.4038, 0.018, 0.8987], ["O", 0.67, 0.7426, 0.9123], ["O", 0.1489, 0.8076, 0.961], ["O", 0.4034, 0.9253, 0.7591], ["In", 0.9659, 0.2809, 0.9385], ["O", 0.8025, 0.1536, 0.9654], ["Hf", 0.668, 0.3269, 0.691], ["In", 0.871, 0.1378, 0.7932], ["O", 0.8129, 0.4774, 0.8358], ["O", 0.5401, 0.6869, 0.8202], ["O", 0.3637, 0.6964, 0.9628], ["O", 0.6669, 0.3303, 0.649], ["O", 0.5056, 0.3509, 0.7026], ["In", 0.6195, 0.8251, 0.7411], ["O", 0.2687, 0.0792, 0.7123], ["O", 0.3351, 0.6673, 0.6505], ["O", 0.0389, 0.45, 0.8501], ["O", 0.5382, 0.0897, 0.8172], ["N", 0.3211, 0.4636, 0.8633], ["In", 0.1999, 0.56, 0.8858], ["O", 0.4556, 0.8462, 0.8467], ["O", 0.623, 0.9374, 0.8923], ["O", 0.977, 0.9836, 0.6515], ["O", 0.7606, 0.8465, 0.8511], ["Hf", 0.4414, 0.3506, 0.8701], ["In", 0.8625, 0.0517, 0.8724], ["Hf", 0.8374, 0.8408, 0.6806], ["O", 0.2021, 0.9333, 0.8399], ["Hf", 0.0664, 0.0298, 0.7386], ["O", 0.9953, 0.4995, 0.9631], ["In", 0.006, 0.5318, 0.8113], ["Hf", 0.5261, 0.1759, 0.9343], ["O", 0.1629, 0.328, 0.6518], ["In", 0.4217, 0.1268, 0.749], ["Hf", 0.1014, 0.8778, 0.8]]}, "definitions": "The barrier for holes is the channel's valence edge less the insulator's, and that for electrons is the insulator's conduction edge less the channel's. By our own rule, the glass's valence edge passes over one filled level for every 20 anions, which in oxides usually puts it 0.2 to 0.7 eV under the highest, and with nitrogen can put it further. Its conduction edge passes over up to as many empty levels that are spread over fewer than ten atoms.", "run_times": ["r²SCAN and HSE06 on the channel's crystal (8 atoms): 8 s on 16 vCPUs (Intel Xeon).", "melt, quench and vibrations of the glass with PET-MAD, 6 runs (112 atoms): 1,562 to 2,369 s each on 4 vCPUs (AMD EPYC, Intel Xeon).", "r²SCAN relaxation of the glass in the DFT code, 6 runs (112 atoms): 341 to 787 s each on 16 vCPUs (Intel Xeon).", "levels of the glass in the DFT code, once with HSE06 and twice with dielectric-dependent PBE0, 6 runs (112 atoms): 690 to 1,390 s each on 16 vCPUs (Intel Xeon).", "melt and quench of the insulator on the channel with PET-MAD, 10 runs (281 atoms): 722 to 1,488 s each on 16 vCPUs (AMD EPYC, Intel Xeon).", "r²SCAN relaxation of the stack in the DFT code, 10 runs (377 atoms): 362 to 804 s each on 16 vCPUs (Intel Xeon)."]}